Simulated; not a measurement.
{"formula": "BaCaSiS4", "space_group": "P2_1/m", "property": "orbital make-up of the electronic states", "method": {"name": "r²SCAN+rVV10, with Löwdin's projections of the states", "program": "our DFT code", "known_error": "In our tests on 61 crystals, our DFT code and VASP agreed within 0.05 eV on a centre and 1 point on a share nine times in ten, but another choice of orbitals often changes a share by 10 to 60% of itself, and typically moves a centre by 0.1 eV, or by 0.3 for an early metal's d and 0.7 for a metal's p."}, "notes": ["Our DFT code projects the states on free atoms' orbitals, made orthogonal by Löwdin's method, and our own script averages over energy, so counts and shares are approximate.", "A shell's centre is the mean energy of the middle 80% of its filled states, over all its element's atoms, and its marks are the means around their 10% and 90% points. Its count includes its share of the bonds, so a formally empty shell has one too.", "Energies are from the valence-band top, and states are counted down to −17 eV. A shell may have gaps between its marks, so its centre is a mean and needn't be a level. Weight in a distant band can pull a mark far out, and the centre too.", "The shares of the highest filled and the lowest empty state are means over any states that are degenerate with them. Those within 0.3 eV can differ, since a flatter band nearby can outweigh that state.", "The rest of the states lies in shells that aren't named, such as most elements' outer s, or in no orbital, as between the atoms. Most metals' empty p shells aren't projected on, so their neighbours' counts and shares take in part of that weight.", "The empty d shells of Ba and Ca are projected on for the shares, and not for the counts.", "The d shells of Ba and Ca are wide enough to take in part of the neighbours' states, so their weight in the filled states can be too high.", "These states are calculated without spin–orbit coupling, which would split Ba 5p.", "The remaining notes are on the crystal's structure and ground state.", "The gap in r²SCAN+rVV10 is typically 20 to 30% too narrow, by our tests."], "structure": {"cell": {"a": 6.485, "b": 6.642, "c": 8.358, "beta": 108.11}, "sites": [["Ba", "2e", 0.2291, 0.25, 0.43], ["Ca", "2e", 0.2722, 0.25, 0.9484], ["Si", "2e", 0.7169, 0.25, 0.8149], ["S", "2e", 0.9057, 0.25, 0.6468], ["S", "2e", 0.909, 0.25, 0.0683], ["S", "4f", 0.4973, 0.5001, 0.2345]], "relaxed_in": "r²SCAN+rVV10", "starting_structure": "a calculated one from the Alexandria database"}, "values": {"filled_shells": {"Ba 5p": {"electrons_per_atom": 6.0, "centre_eV": -12.16, "lower_mark_eV": -12.9, "upper_mark_eV": -11.4}, "Si 3p": {"electrons_per_atom": 2.3, "centre_eV": null, "lower_mark_eV": null, "upper_mark_eV": -3.2}, "S 3p": {"electrons_per_atom": 5.0, "centre_eV": -1.97, "lower_mark_eV": -4.5, "upper_mark_eV": -0.6}}, "shares_within_0.3_eV_of_the_valence_band_top_percent": {"S 3p": 95, "Ba 5d": 1, "Ca 3d": 1, "the rest": 2}, "shares_within_0.3_eV_of_the_conduction_band_bottom_percent": {"Ba 5d": 48, "Ca 3d": 26, "S 3p": 7, "Si 3p": 6, "the rest": 13}, "shares_of_the_highest_filled_state_percent": {"S 3p": 98, "the rest": 2}, "shares_of_the_lowest_empty_state_percent": {"Ba 5d": 49, "Ca 3d": 28, "S 3p": 7, "Si 3p": 5, "the rest": 12}}, "ground_state": {"method": "r²SCAN+rVV10", "program": "our DFT code", "energy_above_hull_meV_per_atom": 0, "magnetic_order": "none"}, "notes_on_the_results": {"notes": ["Part of Si 3p lies far down, among the s bands, which pull its lower mark down to −12.5 eV, and can pull its centre too, which comes out at −6.77 eV, so neither is given as a value.", "The highest energy at which Ba 5p holds most of the states is −12.08 eV, with no empty range between that and the next filled states."]}, "run_times": {"this_property": ["Our DFT code, r²SCAN+rVV10 single point with density of states, 2 runs (14 atoms, 4×4×4 k-mesh, 567-point k-mesh for the density of states): 26 s each on 16 vCPUs (AMD EPYC).", "Of these, the runs added for the analysis of the shells (methods run: r²SCAN+rVV10) used 6.9 vCPU-minutes.", "Of these, the runs added for the analysis of the band edges (methods run: r²SCAN+rVV10) used 6.9 vCPU-minutes.", "A calculation may also rest on runs that weren't added for it."]}}